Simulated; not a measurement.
{"formula": "Na2CaNpSe4", "space_group": "P2/m", "property": "refractive index and optical absorption", "method": {"name": "r²SCAN+rVV10 by independent particles, moved to HSE06's gap, without excitons, local fields, phonons or spin–orbit coupling", "program": "dft", "known_error": "We have no test on magnets, and in our tests on 54 other crystals with direct gaps over 1.2 eV, it missed the refractive index measured below the gap by 3% on average."}, "notes": ["In a magnet one shift for all transitions is crude, and those within an ion's own shell, which colour many such crystals, are missing. With Np, spin–orbit coupling could lower the edge by anything from almost nothing to about 1.2 eV, and no value from this spectrum is corrected for that. If p, d or f levels of Np form a band edge, spin–orbit coupling mixes them, which can brighten a weak or forbidden transition, though not one that parity forbids, and can shrink the spread between polarisations. r²SCAN+rVV10 misplaces the f levels of Np, so the transitions from or to them are unreliable.", "Spin–orbit coupling, which is left out, splits a partly filled f shell, and may change the gap and this spectrum markedly.", "The onsets share the error of HSE06's gap. We have no test on such magnets, and in our tests on four magnetic dioxides of actinides HSE06 missed the measured gap by 0.3 eV on average.", "The remaining notes are on the crystal's structure and ground state.", "A partly filled 5f shell has several states in r²SCAN, and a calculation can end in one that is up to 0.1 eV per atom above the lowest, with another gap and another ranking of the magnetic orders.", "The ground state's moments on neptunium are the spins alone, without the orbital moments that spin–orbit coupling brings. The real moments on neptunium, and their order, may be quite different, or they may vanish.", "r²SCAN puts the filled 5f levels of neptunium too high and the empty ones too low, so the real gap may be much wider than r²SCAN's.", "With spin–orbit coupling a gap in r²SCAN+rVV10 is usually too narrow, so it needn't be nearer the real one than the gap without.", "r²SCAN+rVV10 can choose the wrong magnetic order, or give one to a crystal that really has none."], "caution": "The crystal's structure or ground state is in some doubt; see the notes after the results.", "values": {"refractive_index_at_long_wavelengths": 2.33, "electronic_permittivity": 5.44, "refractive_index_at_589_nm": 2.54, "refractive_index_at_589_nm_by_polarisation": {"at 39° from c": 2.37, "along b": 2.6, "at 19° from a": 2.64}, "birefringence_at_long_wavelengths": 0.182, "birefringence_at_589_nm": 0.266, "abbe_number": null, "onset_of_direct_absorption_at_1_per_μm_eV": 2.34, "onset_above_band_gap_eV": 0.38, "onset_of_direct_absorption_at_10_per_μm_eV": 2.93, "direct_absorption_at_589_nm_per_μm": 0, "efficiency_of_an_ideal_solar_cell_0.5_μm_thick_by_direct_absorption_percent": 12.5}, "structure": {"cell": {"a": 7.198, "b": 4.186, "c": 7.221, "beta": 109.05}, "sites": [["Na", "1a", 0, 0, 0], ["Na", "1e", 0.5, 0.5, 0], ["Ca", "1f", 0, 0.5, 0.5], ["Np", "1g", 0.5, 0, 0.5], ["Se", "2m", 0.2576, 0, 0.7327], ["Se", "2n", 0.264, 0.5, 0.2661]], "relaxed_in": "r²SCAN+rVV10", "starting_structure": "a calculated one from the Alexandria database"}, "ground_state": {"method": "r²SCAN+rVV10", "program": "dft", "energy_above_hull_meV_per_atom": null, "magnetic_order": "antiferromagnetic", "kind_of_order_is_decided_in_this_method": false}, "notes_on_the_results": {"notes": ["Every transition is moved up by 0.99 eV, which makes the least direct gap 2.28 eV, as in HSE06. The band gap in HSE06 is 1.96 eV, and without phonons nothing is absorbed between the two.", "The transition across r²SCAN+rVV10's least direct gap is forbidden or nearly so: its Kane energy 2|p|²/m is under 0.01 eV. The first transition at that point whose mean Kane energy is 1 eV or more lies 2.46 eV higher.", "Some polarisation reaches 1 per μm at 2.33 eV, and at 2.50 eV all of them do, a spread of 0.17 eV. The first polarisation lies along b and the last perpendicular to the ab plane, 90° apart.", "Up to 9 eV, the mean ε₂, smoothed by 0.1 eV, has peaks of 4.4 at 4.1 eV, 5.3 at 5.1 eV and 7.5 at 8.1 eV.", "The mean index rises by 0.1837 from 656 to 486 nm, for an Abbe number of 8.4, which doesn't count, since the crystal absorbs at or near those wavelengths.", "Sunlight (AM1.5G) offers 15.5 mA/cm² above the band gap of 1.96 eV, of which a film 500 nm thick on a mirror, with no reflection at its front, absorbs 8.2 by direct transitions. With only the radiative loss of a perfect absorber with that gap, a film's efficiency would be 12.5%. With so indirect a gap a real film also absorbs with a phonon's help, as silicon does, and could be far more efficient.", "The remaining notes are on the crystal's structure and ground state.", "The magnetic order is undecided, since the states that were compared may fill their orbitals differently.", "Two rougher runs on one structure, from the same starting spins, ended 23 meV per atom apart, probably in different states of the electrons, so the differences between the crystal's magnetic orders are in doubt."]}, "run_times": {"this_property": ["HSE06 single point with band energies, 2 runs (16 atoms, 18 k-points, bands at 8 k-points, spin-polarised): 15 to 21 min each on 16 vCPUs (Intel Xeon).", "PBEsol+U single point, 2 runs (16 atoms, 6 k-points, spin-polarised): 13 to 48 s each on 4 vCPUs (Intel Xeon).", "PBEsol+U search for the lowest filling of the orbitals (16 atoms, 6 k-points, spin-polarised, light settings): 5.5 min on 4 vCPUs (Intel Xeon).", "r²SCAN+rVV10 single point with independent-particle optics, 2 runs (16 atoms, 96 k-points, spin-polarised): 5.5 min (1 k-point for the optics, 59 empty bands) and 25 min (109 empty bands, k·p interpolation between the k-points) on 16 vCPUs (Intel Xeon).", "Together these used 18 vCPU-hours."]}}